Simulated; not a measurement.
{"formula": "ZnS", "space_group": "P3m1", "property": "band gap", "method": {"name": "HSE06, without phonons or spin–orbit coupling, but for the values that name the coupling", "program": "dft", "known_error": "In our tests on 150 semiconductors to which it gave 1 to 4 eV, HSE06 missed the measured gap by 0.3 eV on average, and was up to about 1 eV too narrow in ionic ones."}, "values": {"band_gap_eV": 3.4, "gap_type": "direct", "valence_top_at": "Γ", "conduction_bottom_at": "Γ", "least_direct_gap_eV": 3.4, "band_gap_with_spin_orbit_eV": 3.38}, "measured": ["Measured on ZnS (β, F-43m): band gap 3.66 eV.", "Measured on ZnS (zinc blende, F-43m): band gap 3.68 eV (direct, bulk).", "Measured on ZnS (zincblende, F-43m): band gap 3.8 eV (direct).", "Measured on ZnS (zincblende, F-43m): band gap 3.68 eV (300 K).", "Measured on ZnS (phase not stated): band gap 3.68 eV (bulk, approximate value).", "Measured on ZnS (cubic, F-43m): band gap 3.68 eV (298 K)."], "structure": {"cell": {"a": 3.809, "c": 43.623}, "sites": [["Zn", "1a", 0, 0, 0], ["Zn", "1a", 0, 0, 0.143], ["Zn", "1a", 0, 0, 0.2861], ["Zn", "1a", 0, 0, 0.4291], ["Zn", "1a", 0, 0, 0.6431], ["Zn", "1a", 0, 0, 0.786], ["Zn", "1b", "1/3", "2/3", 0.0714], ["Zn", "1b", "1/3", "2/3", 0.2145], ["Zn", "1b", "1/3", "2/3", 0.3576], ["Zn", "1b", "1/3", "2/3", 0.5718], ["Zn", "1b", "1/3", "2/3", 0.8573], ["Zn", "1c", "2/3", "1/3", 0.5004], ["Zn", "1c", "2/3", "1/3", 0.7145], ["Zn", "1c", "2/3", "1/3", 0.9287], ["S", "1a", 0, 0, 0.0535], ["S", "1a", 0, 0, 0.1966], ["S", "1a", 0, 0, 0.3396], ["S", "1a", 0, 0, 0.4826], ["S", "1a", 0, 0, 0.6966], ["S", "1a", 0, 0, 0.8395], ["S", "1b", "1/3", "2/3", 0.125], ["S", "1b", "1/3", "2/3", 0.2681], ["S", "1b", "1/3", "2/3", 0.4112], ["S", "1b", "1/3", "2/3", 0.6253], ["S", "1b", "1/3", "2/3", 0.9108], ["S", "1c", "2/3", "1/3", 0.5539], ["S", "1c", "2/3", "1/3", 0.7681], ["S", "1c", "2/3", "1/3", 0.9822]], "relaxed_in": "r²SCAN", "starting_structure": "a calculated one from the Materials Project"}, "ground_state": {"method": "r²SCAN", "program": "dft", "energy_above_hull_meV_per_atom": 0, "band_gap_eV": 2.73, "magnetic_order": "none"}, "notes_on_the_results": {"notes": ["The gap with spin–orbit coupling is HSE06's, less the 0.02 eV that the coupling takes from the gap in r²SCAN on this structure."]}, "run_times": {"this_property": ["HSE06 single point with band energies (28 atoms, 36 k-points, bands at 1 k-point): 1.7 min on 16 vCPUs (AMD EPYC).", "r²SCAN+SOC single point with band energies (28 atoms, 36 k-points, with a search for the band edges over many further k-points): 1.9 min on 16 vCPUs (AMD EPYC).", "Together these used 58 vCPU-minutes.", "Of these, the runs added for a study of the band edges with spin–orbit coupling (methods run: r²SCAN+SOC) used 31 vCPU-minutes.", "A calculation may also rest on runs that weren't added for it."]}}